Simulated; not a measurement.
{"formula": "Mg2V2O7", "space_group": "P-1", "property": "core-level binding energy in X-ray photoemission", "of": {"line": "O 1s"}, "method": {"name": "HSE06 without the valence electrons' spin–orbit coupling, with a core electron taken out of one atom in a supercell of 88 atoms, and the valence electrons relaxed (ΔSCF)", "program": "dft", "known_error": "In our tests without moments, this calculation in HSE06 missed 25 measured lines of B to Ti by 0.45 eV on average, mostly on the low side."}, "notes": ["The hole leaves the supercell charged. The DFT code adds 0.54 eV for its periodic images, with the electrons' permittivity of 3.5 to 4.1 that it gives in r²SCAN.", "Counted from the valence band's top, an energy tells as much of that top as of the atom's charge, and a spectrum that is counted from the Fermi level would lie higher.", "The sites of O are numbered as the structure lists them, and a value without a site is the mean over its atoms.", "The energies are the calculation's own, with no measured line to set their scale. In the supercell, the DFT code's search for a lower state of the electrons was off. Satellites, vibrations and surfaces are left out.", "The remaining notes are on the crystal's structure and ground state.", "A real form can lie above another if it is made at high pressure or temperature. DFT can also misrank two forms, as r²SCAN puts rutile above anatase, and hcp Co above bcc.", "In our tests on thirteen oxides of pentavalent V, the gap in r²SCAN was from 13% narrower than the measured one to 30% wider, and more often wider."], "values": {"binding_energy_from_the_valence_band_top_eV": 526.5, "binding_energy_from_the_valence_band_top_by_site_eV": {"O1": 526.3, "O2": 526.61, "O3": 526.31, "O4": 526.32, "O5": 526.47, "O6": 526.44, "O7": 527.06}, "counted_from": "the valence band's top"}, "structure": {"cell": {"a": 4.93, "b": 5.407, "c": 10.593, "alpha": 101.01, "beta": 102.38, "gamma": 98.56}, "sites": [["Mg", "2i", 0.012, 0.2896, 0.084], ["Mg", "2i", 0.0738, 0.2869, 0.5832], ["V", "2i", 0.3575, 0.2905, 0.8634], ["V", "2i", 0.4621, 0.1524, 0.3598], ["O", "2i", 0.1325, 0.4599, 0.7863], ["O", "2i", 0.1925, 0.0784, 0.933], ["O", "2i", 0.2095, 0.0543, 0.4379], ["O", "2i", 0.2642, 0.6147, 0.5402], ["O", "2i", 0.2929, 0.5813, 0.0449], ["O", "2i", 0.317, 0.2636, 0.2345], ["O", "2i", 0.3981, 0.1193, 0.7096]], "relaxed_in": "r²SCAN", "starting_structure": "a measured one from the Crystallography Open Database"}, "ground_state": {"method": "r²SCAN", "program": "dft", "energy_above_hull_meV_per_atom": 9, "magnetic_order": "none"}, "notes_on_the_results": {"notes": ["The same calculation in plain r²SCAN gives a mean of 527.89 eV. Part of that difference is the core's own, and alike in all of the element's crystals.", "The remaining notes are on the crystal's structure and ground state.", "The crystal lies 9 meV per atom above another structure of this formula, a measured one (COD 9009746) in space group P2_1/c."]}, "run_times": {"this_property": ["HSE06 single point (22 atoms, 18 k-points): 9 s on 16 vCPUs (AMD EPYC).", "r²SCAN DFPT permittivity and Born charges with their ground state (22 atoms, 40 k-points, further k-points of its own for the field's response): 9 s on 16 vCPUs (AMD EPYC).", "pydefect, image-charge correction: 3 s on 4 vCPUs (AMD EPYC).", "HSE06 ΔSCF core-level binding energy from a ground state and a spin-polarised core-hole run, 7 runs (88 atoms, 4 k-points): 15 to 24 min each on 32 vCPUs (AMD EPYC), summing to 2.0 h.", "r²SCAN single point (22 atoms, 16 k-points): 6 s on 4 vCPUs (AMD EPYC).", "r²SCAN ΔSCF core-level binding energy from a ground state and a spin-polarised core-hole run, 7 runs (88 atoms, 4 k-points): 65 s to 1.7 min each on 16 vCPUs (AMD EPYC), summing to 9.5 min.", "Together these used 68 vCPU-hours."]}}